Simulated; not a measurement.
{"formula": "Rb2Ca2NpO6", "space_group": "C2/m", "property": "relaxed structure and formation energy", "method": {"name": "r²SCAN", "program": "dft", "known_error": "On compounds of Pa to Cm in our tests, with or without rVV10, it missed over 50 measured formation enthalpies by 0.07 to 0.08 eV per atom and 147 volumes by 2.2% on average."}, "notes": ["A learned potential took the relaxation's first steps, and DFT finished it. No distortion of lower symmetry was looked for, except any that an order of spins or orbitals brings, so the crystal may be unstable against one.", "The values with spin–orbit coupling rest on a further run, with no atom moved and the spins started along c. All the others leave it out. With Pa to Cm we haven't tested the coupling's effect on the formation energy against measurement, and it can differ much between functionals and between programs.", "The hull is built from a list of measured and predicted phases of these elements, in the same method. Most of those were relaxed by a learned potential and then loosely by DFT, which in a few left the potential's cell as it was.", "In our tests the cohesive energies of Th to Cm missed by up to 1 eV per atom.", "A label such as O1 counts that element's sites, in the structure's order.", "The formation energy is relative to bcc Rb, fcc Ca, α-Np and O₂ molecules.", "Our list of phases has no other structure of this formula, so none was compared.", "A partly filled 5f shell has several states in r²SCAN, and a calculation can end in one that is up to 0.1 eV per atom above the lowest, with another gap and another ranking of the magnetic orders.", "The moments on neptunium are the spins alone, without the orbital moment, which opposes the spin and is usually as large or larger. The real moments on neptunium, and their order, may be quite different, or they may vanish.", "Neptunium has no stable isotope, so this crystal is radioactive.", "With spin–orbit coupling a gap in r²SCAN is usually too narrow, so it needn't be nearer the real one than the gap without.", "r²SCAN can choose the wrong magnetic order, or give one to a crystal that really has none."], "caution": "Some of these results are doubtful; see the notes after them.", "values": {"formation_energy_eV_per_atom": -2.862, "energy_above_hull_meV_per_atom": 32, "cohesive_energy_eV_per_atom": 5.32, "band_gap_eV": 2.23, "gap_is_direct": true, "least_direct_gap_eV": 2.23, "density_g_per_cm3": 4.83, "volume_Å3_per_atom": 18.25, "magnetic_order": "ferromagnetic", "kind_of_order_is_decided_in_this_method": false, "net_moment_μB_per_formula_unit": 1.0, "formation_energy_with_spin_orbit_eV_per_atom": -2.889, "band_gap_with_spin_orbit_eV": 1.91, "dimensions_of_bonding": 3, "is_polar": false, "nearest_neighbours_Å": {"Np–O": 2.07, "Ca–O": 2.35, "Rb–O": 2.89}, "neighbours": {"Rb": "6 O (2 at 2.89, 2 at 2.92 and 2 at 3.01 Å)", "Ca": "6 O (2 at 2.35, 2 at 2.37 and 2 at 2.40 Å) [CaO₆ octahedron, angles 73 to 103°]", "Np": "6 O (2 at 2.07 and 4 at 2.09 Å) [NpO₆ octahedron, angles 84 to 96°]", "O1": "1 Np at 2.07 Å, 2 Ca at 2.37 Å and 2 Rb at 2.89 Å", "O2": "1 Np at 2.09 Å, 2 Ca at 2.35 and 2.40 Å and 2 Rb at 2.92 and 3.01 Å"}, "shortest_distances_of_other_pairs_Å": {"Ca–Ca": 3.35, "Rb–Rb": 3.38, "Ca–Np": 3.43, "Rb–Ca": 3.81, "Rb–Np": 3.87}, "lowest_mixture_of_other_formulas": [{"formula": "Rb2NpO4", "space_group": "I4/mmm", "share_of_atoms": 0.636, "formation_energy_eV_per_atom": -2.708, "structure_is_from": "the Materials Project"}, {"formula": "CaO", "space_group": "Fm-3m", "share_of_atoms": 0.364, "formation_energy_eV_per_atom": -3.219, "structure_is_from": "the Materials Project"}], "energy_above_that_mixture_meV_per_atom": 32}, "structure": {"cell": {"a": 6.01, "b": 10.209, "c": 6.88, "beta": 107.97}, "sites": [["Rb", "4g", 0, 0.1741, 0], ["Ca", "4h", 0, 0.3358, 0.5], ["Np", "2c", 0, 0, 0.5], ["O", "4i", 0.2319, 0, 0.3309], ["O", "8j", 0.2042, 0.1513, 0.6679]], "relaxed_in": "r²SCAN", "before_relaxation": {"source": "a calculated one from the Alexandria database", "space_group": "C2/m", "cell": {"a": 6.067, "b": 10.296, "c": 6.948, "beta": 107.89}, "sites": [["Rb", "4g", 0, 0.1732, 0], ["Ca", "4h", 0, 0.3357, 0.5], ["Np", "2c", 0, 0, 0.5], ["O", "4i", 0.2318, 0, 0.3313], ["O", "8j", 0.2033, 0.1509, 0.6677]]}}, "notes_on_the_results": {"notes": ["The lowest orders that were compared lie within 1 meV per magnetic atom of each other, so in this method the crystal would order only below about 10 K, if at all, unless other pairs of spins couple more strongly.", "Through its 6 O, Ca shares edges with 3 Ca and 3 Np. Through its 6 O, Np shares edges with 6 Ca. That count leaves out Rb.", "The magnetic order is undecided, since the lowest states are too close to rank with confidence.", "The band gap is direct, at Γ. Both edges of the gap belong to the majority spin. The valence bands are as high at the zone-boundary point k = (0, 1, 0.5), to within 0.01 eV. r²SCAN puts the filled 5f levels of neptunium too high and the empty ones too low, so the real gap may be much wider than r²SCAN's, as it was by 1.5 to 2 eV in our tests of three dioxides. Here k is in the reciprocal axes of the conventional cell."]}, "run_times": {"relaxation_and_ground_state": ["The learned potential PET-OMat, first guess at the structure, which DFT may not use (11 atoms): 8 s on 4 vCPUs (Intel Xeon).", "r²SCAN single point, 10 runs: from 8 s (11 atoms, 30 k-points, light settings) to 99 s (22 atoms, 16 k-points, spin-polarised, light settings) on 4 vCPUs (Intel Xeon), summing to 5.9 min.", "r²SCAN single point, 11 runs (spin-polarised): from 8 s (22 atoms, 18 k-points, light settings) to 65 s (22 atoms, 96 k-points) on 16 vCPUs (Intel Xeon), summing to 4.7 min.", "r²SCAN relaxation (11 atoms, 48 k-points, spin-polarised, 6 steps): 39 s on 16 vCPUs (Intel Xeon).", "r²SCAN single point with band energies, 2 runs (11 atoms, 192 k-points, spin-polarised): 25 s (bands at 16 k-points) and 36 s (bands at 98 k-points) on 16 vCPUs (Intel Xeon).", "r²SCAN single point with band energies (11 atoms, 30 k-points, bands at 16 k-points, spin-polarised): 59 s on 4 vCPUs (Intel Xeon).", "r²SCAN+SOC single point with band energies, 2 runs (11 atoms, 30 k-points): 50 s (bands at 16 k-points) and 3.9 min (with a search for the band edges over many further k-points) on 16 vCPUs (Intel Xeon).", "Together these used 3.4 vCPU-hours."]}}